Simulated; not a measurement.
{"formula": "Ni2IrCu", "space_group": "P4/mmm", "property": "altermagnetism and spin splitting", "method": {"name": "r²SCAN", "program": "dft", "known_error": "Its classing of a given order agreed with a second analysis for all 137 antiferromagnets in our tests, so it is as sure as the calculated order and structure."}, "notes": ["The values leave out spin–orbit coupling.", "The remaining notes are on the crystal's structure and ground state.", "r²SCAN can give a metal moments that are too large, or that the real one lacks, and can choose the wrong order."], "structure": {"cell": {"a": 2.621, "c": 6.879}, "sites": [["Ni", "2g", 0, 0, 0.2579], ["Ir", "1c", 0.5, 0.5, 0], ["Cu", "1d", 0.5, 0.5, 0.5]], "relaxed_in": "r²SCAN", "starting_structure": "a calculated one from the Alexandria database"}, "values": {"is_altermagnet": false, "largest_spin_moment_within_a_sphere_μB": 0.63}, "ground_state": {"method": "r²SCAN", "program": "dft", "energy_above_hull_meV_per_atom": 61, "magnetic_order": "antiferromagnetic"}, "notes_on_the_results": {"notes": ["In the calculated order, spins are parallel out to 2.62 Å, and opposed in all of the Ni–Ni pairs at 3.33 Å and in none at 3.55 Å. The real crystal's pattern can be another.", "It isn't an altermagnet, since a translation takes one spin's atoms to the other's, which makes the two spins' bands the same at every k-point. None of the orders that were searched is one."]}}